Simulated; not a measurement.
{"formula": "Na4Au2BiAs", "space_group": "Amm2", "property": "Mössbauer parameters", "of": {"nucleus": "197Au"}, "method": {"name": "r²SCAN", "program": "dft", "known_error": "Those of linear gold(I) were 11 to 38% too small, and those of square-planar gold(III) up to 1.9 mm/s off, most of all where the measured one is near zero."}, "notes": ["Spin–orbit coupling is left out, which can move the gradients at and beside Au and Bi. In our tests it moved some heavy elements' by next to nothing, and Bi's in Bi₂Se₃ by over half.", "The line was fitted to shifts from −1.47 to +2.45 mm/s, so one outside that range may be further off.", "The remaining notes are on the crystal's structure and ground state.", "The ground state's two gaps alone don't show whether spin–orbit coupling has inverted the bands.", "Without spin–orbit coupling, the gap in r²SCAN of a compound of Pb, Bi or Po can be far wider than the real one, as it is in PbTe and Bi₂Te₃.", "With spin–orbit coupling a gap in r²SCAN is usually too narrow, unless the bands are inverted, so it needn't be nearer the real one than the gap without."], "values": {"sites": {"Au": {"isomer_shift_mm_per_s": null, "quadrupole_splitting_mm_per_s": -4.43, "Vzz_1e21_V_per_m2": -39.5, "asymmetry": 0.59, "Vzz_axis": "along its bonds to As and Bi"}}}, "structure": {"cell": {"a": 5.787, "b": 9.127, "c": 7.46}, "sites": [["Na", "4d", 0, 0.1744, 0], ["Na", "4e", 0.5, 0.1868, 0.315], ["Au", "4c", 0.2502, 0, 0.688], ["Bi", "2a", 0, 0, 0.3711], ["As", "2b", 0.5, 0, 0.9632]], "relaxed_in": "r²SCAN", "starting_structure": "a calculated one from the Open Quantum Materials Database"}, "ground_state": {"method": "r²SCAN", "program": "dft", "energy_above_hull_meV_per_atom": 11, "magnetic_order": "none"}, "notes_on_the_results": {"notes": ["The parameters are for atoms at rest. Velocities are for the γ ray of 77.3 keV. The splitting has the sign of eQVzz, for the ground level's tabulated quadrupole moment Q of +547 mb (Stone, IAEA, INDC(NDS)-0833, 2021).", "At Au the isomer shift comes out as +2.74 mm/s.", "By Löwdin's projections in the DFT code, Au's d orbitals hold 9.76 electrons, and dxy + dx²−y² − (dxz + dyz)/2 − dz² is +0.14, with z along the axis of Vzz. These counts move charge from anions to cations, so they compare only between sites with like neighbours, and to about 0.03 electron. A positive imbalance makes Vzz more positive, but uneven p orbitals, which aren't counted, often outweigh it.", "The isomer shift is against a source in Pt, from the density at the nucleus by a straight line that is fitted to the measured shifts of 12 sites. It misses those by nearly a fifth of their range, so the shift isn't given as a value."]}, "run_times": {"this_property": ["r²SCAN single point with electric field gradients (8 atoms, 200 k-points): 33 s on 4 vCPUs (Intel Xeon).", "r²SCAN single point (8 atoms, 200 k-points): 19 s on 4 vCPUs (Intel Xeon).", "Together these used 3.5 vCPU-minutes."]}}